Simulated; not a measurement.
{"formula": "Y3Rh7Ge4", "space_group": "C2/m", "property": "orbital make-up of the electronic states", "method": {"name": "r²SCAN, with Löwdin's projections of the states", "program": "our DFT code", "known_error": "In our tests on 61 crystals, our DFT code and VASP agreed within 0.05 eV on a centre and 1 point on a share nine times in ten, but another choice of orbitals often changes a share by 10 to 60% of itself, and typically moves a centre by 0.1 eV, or by 0.3 for an early metal's d and 0.7 for a metal's p."}, "notes": ["Our DFT code projects the states on free atoms' orbitals, made orthogonal by Löwdin's method, and our own script averages over energy, so counts and shares are approximate.", "A shell's centre is the mean energy of the middle 80% of its filled states, over all its element's atoms, and its marks are the means around their 10% and 90% points. Its count includes its share of the bonds, so a formally empty shell has one too.", "Energies are from the Fermi level, and states are counted down to −12 eV, or −17 for Y 4d, Ge 4s and Ge 4p. A shell may have gaps between its marks, so its centre is a mean and needn't be a level. Weight in a distant band can pull a mark far out, and the centre too.", "Densities of states are of both spins, and are converged to about 5%, except beside narrow peaks and in dips. Those at the Fermi level are averaged over about 0.1 eV, so beside a steep edge they take in its tail.", "The rest of the states lies in shells that aren't named, such as most elements' outer s, or in no orbital, as between the atoms. Most metals' empty p shells aren't projected on, so their neighbours' counts and shares take in part of that weight.", "The d shell of Y is wide enough to take in part of the neighbours' states, so its weight in the filled states and at the Fermi level can be too high."], "values": {"filled_shells": {"Y 4d": {"electrons_per_atom": 2.0, "centre_eV": -2.75, "lower_mark_eV": -7.2, "upper_mark_eV": -0.6}, "Rh 4d": {"electrons_per_atom": 8.4, "centre_eV": -2.56, "lower_mark_eV": -4.5, "upper_mark_eV": -0.9}, "Ge 4s": {"electrons_per_atom": 1.3, "centre_eV": -9.48, "lower_mark_eV": -10.2, "upper_mark_eV": -5.2}, "Ge 4p": {"electrons_per_atom": 2.8, "centre_eV": -3.74, "lower_mark_eV": -5.3, "upper_mark_eV": -1.0}}, "states_at_the_fermi_level_per_eV_per_atom": 0.4, "mean_states_per_eV_per_atom_in_ranges_from_the_fermi_level": {"−1.5 to 0 eV": 0.87, "−0.3 to 0 eV": 0.38, "0 to 0.3 eV": 0.4, "0 to 1.5 eV": 0.49}, "shares_at_the_fermi_level_percent": {"Rh 4d": 49, "Y 4d": 21, "Ge 4p": 19, "Ge 4s": 2, "the rest": 8}, "states_at_the_fermi_level_per_eV_per_atom_of_its_element": {"Y 4d": 0.4, "Rh 4d": 0.39, "Ge 4s": 0.03, "Ge 4p": 0.26}}, "structure": {"cell": {"a": 15.293, "b": 4.043, "c": 9.299, "beta": 124.92}, "sites": [["Y", "2a", 0, 0, 0], ["Y", "4i", 0.3318, 0, 0.3367], ["Rh", "2c", 0, 0, 0.5], ["Rh", "4i", 0.1623, 0, 0.4237], ["Rh", "4i", 0.3056, 0, 0.9583], ["Rh", "4i", 0.4933, 0, 0.7217], ["Ge", "4i", 0.1124, 0, 0.8357], ["Ge", "4i", 0.3338, 0, 0.7232]], "relaxed_in": "r²SCAN", "starting_structure": "a calculated one from the Alexandria database"}, "ground_state": {"method": "r²SCAN", "program": "our DFT code", "energy_above_hull_meV_per_atom": 0, "magnetic_order": "none"}, "notes_on_the_results": {"notes": ["Within 1.5 eV of the Fermi level the density of states, per eV and atom and averaged over about 0.1 eV, is highest (1.45) at −1.45 eV. Within 1.5 eV of the Fermi level it is lowest (0.36) at −0.10 eV."]}, "run_times": {"this_property": ["Our DFT code, r²SCAN single point with density of states (14 atoms, 10×10×10 k-mesh, 18×18×18 k-mesh for the density of states): 3.5 min on 16 vCPUs (AMD EPYC)."]}}